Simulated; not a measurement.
{"formula": "Y3Co4Si4", "space_group": "Immm", "property": "magnetic ground state among collinear orders", "method": {"name": "r²SCAN", "program": "dft", "known_error": "On metals of V to Ni other than oxides and halides in our tests, it told rightly whether a magnet has a net moment or is an antiferromagnet in 82 of 96, made strong magnets' net moments 14% too large on average, and gave moments to 13 of 22 that have no magnetic order. Its competing phases and elements may have used any of our builds. Put on one zero, their energies agreed within 0.13 meV per atom in nine of ten, but about one magnetic run in fifty ended in another state."}, "notes": ["The moments are spins alone, and a site's is that within a sphere whose radius is about 0.4 of its atom's shortest bond.", "A label such as Y1 counts that element's sites, in the structure's order.", "Moments that are too large can reverse the polarisation's sign, as they do in iron.", "r²SCAN puts the magnetic metals Cr, Fe and Co too low in energy beside many of their compounds, so one that has been made can seem unstable, most of all where that element is among its competing phases.", "In our tests r²SCAN made most magnetic metals' net moments too large, a few by over half. A weak moment can be several times too large, and even a large one may not be real."], "caution": "Some of these results are doubtful; see the notes after them.", "structure": {"cell": {"a": 3.869, "b": 3.949, "c": 23.449}, "sites": [["Y", "2a", 0, 0, 0], ["Y", "4j", 0.5, 0, 0.3519], ["Co", "4i", 0, 0, 0.25], ["Co", "4j", 0.5, 0, 0.0999], ["Si", "4i", 0, 0, 0.4491], ["Si", "4j", 0.5, 0, 0.1993]], "relaxed_in": "r²SCAN", "starting_structure": "a calculated one from the Alexandria database"}, "values": {"magnetic_order": "ferromagnetic", "kind_of_order_is_decided_in_this_method": true, "net_moment_μB_per_formula_unit": 1.5, "magnetisation_T": 0.098, "site_moments_μB": {"Y1": -0.06, "Y2": -0.05, "Co1": -0.1, "Co2": 1.05}, "spin_polarisation_at_fermi_level_percent": -3, "list_of_orders": [{"order": "parallel spins", "energy_meV_per_magnetic_atom": 0}, {"order": "spins opposed in none of the Co2–Co2 pairs at 3.87 Å, none at 3.95 Å, all at 4.69 Å and none at 7.56 Å", "energy_meV_per_magnetic_atom": 6.1}, {"order": "spins opposed in none of the Co2–Co2 pairs at 3.87 Å, none at 3.95 Å, none at 4.69 Å and all at 7.56 Å", "energy_meV_per_magnetic_atom": 9.2}, {"order": "spins opposed in none of the Co2–Co2 pairs at 3.87 Å, all at 3.95 Å, none at 4.69 Å and half at 7.56 Å", "energy_meV_per_magnetic_atom": 10.3}, {"order": "spins opposed in all of the Co2–Co2 pairs at 3.87 Å, none at 3.95 Å, all at 4.69 Å and half at 7.56 Å (0.6 μB on Co)", "energy_meV_per_magnetic_atom": 48}]}, "ground_state": {"method": "r²SCAN", "program": "dft", "energy_above_hull_meV_per_atom": 72}, "notes_on_the_results": {"notes": ["By their coarse meshes of k-points, the list's energies can be several meV off.", "The polarisation is averaged over about 0.1 eV, and is negative since it favours the minority spin.", "This is the lowest state found from 12 collinear starts. The list's distances and energies, per magnetic atom, are from rougher runs with fewer k-points, on the structure relaxed from parallel spins. With the two compared states relaxed and with the full k-points, the best other state lies 6.3 meV per magnetic atom higher. The list leaves out further states, from +13.1 up. The atoms that count as magnetic here are half of the Co."]}}